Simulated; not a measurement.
{"material": "amorphous Zn₅₇Si₂₂Sn₂₁ oxide", "nominal_atomic_percent": {"O": 58.85, "Si": 9.05, "Sn": 8.64, "Zn": 23.46}, "how_its_cells_were_made": "The learned potential PET-MAD-S 1.6 cooled 6 melts of about 100 atoms (starting temperature 3600 to 4000 K) at 80 to 89 K/ps, with its pressure corrected to DFT's, to 45% of their starting temperature, and then to 300 K in a few ps. VASP, in r²SCAN+rVV10 without spin, then relaxed each glass's atoms and volume at 0 K. Springs kept the hot anions from pairing. So fast a quench leaves more disorder than a real glass has, and the composition may really crystallise or unmix.", "cell": "Number 2 of 6. One cell's values scatter about the glass's.", "atoms_in_the_cell": {"O": 60, "Si": 9, "Sn": 9, "Zn": 24}, "structure": {"method": "A learned potential's quench, last relaxed in r²SCAN+rVV10 by our DFT code.", "cubic_cell_side_angstrom": 10.891, "positions_angstrom": {"O": [[6.2, 1.54, 2.34], [3.33, 1.19, 1.9], [1.26, 4.17, 1.94], [9.0, 7.09, 8.06], [3.12, 5.62, 0.77], [9.17, 0.07, 0.93], [6.69, 4.46, 4.04], [1.68, 1.91, 4.32], [1.66, 3.79, 9.53], [9.7, 3.06, 0.82], [3.93, 3.94, 2.52], [8.7, 4.1, 6.43], [9.96, 7.11, 2.2], [4.29, 2.13, 10.15], [7.59, 10.65, 3.89], [5.66, 8.46, 9.64], [1.27, 1.36, 0.15], [8.36, 5.24, 1.09], [7.95, 8.4, 0.35], [10.46, 1.52, 9.02], [9.82, 1.52, 3.9], [6.1, 8.32, 6.62], [3.86, 5.17, 9.14], [8.68, 9.19, 5.99], [2.54, 6.03, 3.31], [4.48, 2.11, 4.87], [2.6, 10.25, 3.94], [9.96, 4.32, 3.51], [5.55, 0.26, 7.89], [9.33, 4.02, 9.0], [4.32, 5.46, 5.3], [1.93, 6.25, 5.87], [0.87, 8.39, 6.79], [2.32, 9.92, 0.66], [6.11, 3.72, 0.72], [0.85, 0.3, 2.46], [7.91, 9.89, 9.11], [3.46, 10.12, 6.38], [6.44, 5.42, 6.79], [0.49, 10.71, 5.35], [5.2, 10.05, 4.41], [2.58, 1.6, 7.83], [3.43, 7.61, 7.57], [9.02, 0.96, 6.76], [1.09, 6.47, 8.41], [3.66, 7.94, 4.71], [0.13, 5.8, 10.83], [9.84, 9.23, 3.51], [7.56, 1.94, 9.65], [7.6, 7.72, 3.32], [6.86, 2.13, 5.71], [9.47, 6.74, 4.85], [5.56, 6.45, 1.14], [0.52, 3.23, 6.42], [6.29, 10.53, 0.21], [4.81, 3.1, 7.32], [1.86, 9.91, 8.94], [7.01, 5.13, 9.55], [2.64, 7.74, 10.32], [0.11, 8.7, 10.55]], "Si": [[6.94, 9.27, 10.3], [2.02, 0.51, 1.28], [1.91, 7.19, 7.2], [9.24, 7.71, 3.55], [1.69, 9.07, 10.32], [3.72, 9.55, 4.86], [3.11, 6.39, 4.77], [2.67, 4.92, 2.14], [1.33, 0.37, 4.06]], "Sn": [[9.34, 10.79, 4.95], [7.95, 3.7, 10.68], [8.08, 5.28, 7.91], [9.9, 2.7, 7.44], [6.07, 1.04, 4.22], [3.42, 3.2, 8.73], [2.01, 5.71, 10.02], [10.28, 5.08, 1.72], [5.66, 3.87, 5.67]], "Zn": [[7.72, 8.71, 7.61], [5.01, 6.67, 6.91], [10.27, 7.11, 9.57], [8.52, 4.89, 4.62], [7.2, 1.03, 7.34], [7.41, 6.92, 1.45], [0.2, 2.95, 10.39], [1.57, 10.18, 6.96], [1.44, 0.9, 9.17], [9.79, 9.06, 1.21], [5.28, 5.14, 10.47], [3.23, 2.42, 3.45], [10.03, 7.76, 6.34], [4.14, 1.21, 6.74], [4.81, 2.26, 1.13], [0.07, 3.09, 4.59], [8.99, 0.55, 9.89], [4.79, 9.28, 7.83], [7.41, 0.16, 1.75], [5.85, 4.77, 2.37], [6.83, 8.79, 4.79], [4.45, 7.62, 0.1], [5.78, 1.02, 9.72], [9.98, 1.5, 2.01]]}}, "density": {"method": "The volume that VASP's r²SCAN+rVV10 gave after the learned potential's quench.", "known_error": "It was 4% from the measured density (root mean square) in 45 oxide glasses and dense films.", "g_per_cm3": 4.95}, "thermal_conductivity": {"method": "Calculated by the harmonic theory of Allen and Feldman, in r²SCAN+rVV10 without spin, by our plane-wave PAW DFT code. That relaxed the cell's atoms again at its volume, to 0.003 eV/Å, and found its force constants by perturbation theory, at 500 eV and Γ. They were interpolated to 4×4×4 wavevectors, with the long-ranged forces of the Born charges. A mode's diffusivity sums its couplings to the others by the heat flux, and we gave that sum's delta function a Gaussian's standard deviation of 1.1 meV, which is four spacings of the lower half of the modes. The modes have Bose–Einstein statistics, and the structure is frozen at every temperature. Anharmonicity, the long free paths of sound waves, any electrons' heat and a film's interfaces are left out.", "known_error": "It usually reads low, and it failed its check on films. For about 55 bulk oxide glasses at room temperature, it gave a median 0.8 of the measured value, and 0.65 to 1.1 for eight in ten. About a quarter of those were measured as diffusivities, which we multiplied by our own heat capacities. For 19 oxide and nitride films the median was 0.8 too, but that range was 0.5 to 1.6, and it predicted the changes between one laboratory's films no better than assuming none. In–Zn and In–Ga–Zn oxides read 0.45 to 0.75, and no oxide of Hf or Zr could be checked. Other temperatures are nearly unchecked, and the cold values can be much lower still, as Si₃N₄'s was at 100 K.", "at_300_k_w_per_m_k": 0.726, "along_x_y_and_z_at_300_k_w_per_m_k": [0.682, 0.708, 0.787], "by_temperature_w_per_m_k": {"100 K": 0.435, "150 K": 0.557, "200 K": 0.636, "250 K": 0.689, "300 K": 0.726, "400 K": 0.772, "500 K": 0.798, "600 K": 0.813}}, "dielectric_response": {"method": "Perturbation theory in r²SCAN+rVV10 by our DFT code, on a shifted 2×2×2 mesh, with the ions' part from the harmonic modes at Γ. One soft mode can dominate that part in a cell.", "known_error": "These weren't themselves checked against measurements. In 356 oxide cells both constants were a median 2% above those of a method in VASP, whose static constant erred by about 25% against measured oxides. That one was 1.6 to 1.8 times too high for five of nine films with much La or Zr, and only 0.4 to 0.6 of the four highest measured constants, those of Nb₂O₅, SrTa₂O₆, LaLuO₃ and a bismuth borate.", "electronic_dielectric_constant": 3.52, "static_dielectric_constant": 10.9, "mean_born_charges_e": {"O": -1.91, "Si": 3.3, "Sn": 3.77, "Zn": 2.13}}, "run_times": ["r²SCAN+rVV10 relaxation, perturbation theory with a field and Allen–Feldman sums in our DFT code (102 atoms): 696 s on 16 vCPUs (AMD EPYC)."]}